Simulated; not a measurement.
{"material": "amorphous SiO₂/largely crystalline HfO₂ with an oxide layer of 75% Lu and 25% W", "family": "dipole layers between amorphous silica and largely crystalline hafnia", "design": {"dopant": "W", "codopant": "Lu", "share": 75}, "added_cations_1e14_per_cm2": {"Lu": 5.44, "W": 1.81}, "method": "Learned potentials made this structure. NEP89 quenched the two films, and PET-MAD relaxed them, and then, with every mass set to 25 u, melted the middle of the stack at 5000 K, held it at 3200 K for 4.5 ps, cooled it to 1400 K in 9 ps and then to 100 K, and relaxed it. r²SCAN at 500 eV (PAW, Γ point, dipole correction) then relaxed it for up to 12 steps, towards 0.12 eV/Å. Atoms tagged 0 stayed where the potentials put them, and those tagged 2 moved as one body. The undoped stacks' and crystalline oxides' values were calculated beforehand in the DFT code, with the same PAW files. A threshold shift is the vacuum step of a blank, which is the same stack with a layer of HfO₂, less this stack's.", "check_against_measurements": "This method missed its check: for six elements, differences between mean shifts were 0.32 V off, where 0.25 was allowed and predicting no change gives 0.44. That supports a large change's direction, and not its size. The other quantities are unchecked. No measured shift was compared for Lu. No measured shift was compared for W.", "limits": "There is no silicon channel, gate metal or fixed charge, and the layer was put at the interface by hand. The potentials have no explicit long-range electrostatics. PET-MAD's energies favour large dipoles more than r²SCAN's do, so it probably exaggerates differences between layers. The slab's free faces can set its gap. The melt's height is fixed by an assumed volume for each oxide, which the added thickness mostly repeats.", "note": "This is one small glass. Its step scatters from glass to glass by 0.6 to 1.2 V, depending on the layer, so only the mean of many is a prediction. A state's shares are as the DFT code divides it among the atoms, and another division would give other shares.", "zero_of_the_shifts": "The blank only adds HfO₂ to HfO₂, which should shift nothing, yet its vacuum step lies 0.26 ± 0.05 V from that of the stack with no layer, for an unknown cause. So the zero of these shifts is unsure by about that much, and those from the blank were mostly more negative than the measured ones. This layer's mean shift is negative from the blank and positive from the stack with no layer, so the calculation doesn't show which way it moves a threshold.", "threshold_shift_of_all_cells_V": {"mean": -0.104, "standard_error": 0.07, "cells": 127, "mean_from_the_stack_with_no_layer": 0.164}, "r2SCAN": {"vacuum_step_hafnia_less_silica_eV": -1.832, "slab_gap_eV": 3.609, "highest_filled_state_shares": {"O": 0.94, "Si": 0.03, "Hf": 0.0, "Lu": 0.03, "W": 0.0}, "lowest_empty_state_shares": {"O": 0.38, "Si": 0.01, "Hf": 0.01, "Lu": 0.03, "W": 0.57}, "threshold_shift_V": 0.288, "largest_force_left_eV_per_angstrom": 0.081, "dopants": {"Lu": {"effective_coordination_number": 5.08, "oxygen_bond_angstrom": 2.209, "share_of_its_oxygens_on_Si": 0.46, "share_of_its_oxygens_on_Hf": 0.42}, "W": {"effective_coordination_number": 4.23, "oxygen_bond_angstrom": 1.814, "share_of_its_oxygens_on_Si": 0.33, "share_of_its_oxygens_on_Hf": 0.22}}, "Si_O_Si_bridges": 41, "oxygens_on_one_Si": 14, "O_O_bonds": 0}, "structure_from_the_learned_potentials": {"cell_angstrom": [10.5, 10.5, 30.0], "elements": "O Si Si Si O O O Si O O O O O O O Si O O Si Si O O Si O O Si O O Si O Si O Si O Si O O O Si O O O O O Si Si O O O Si O O O O Si O O Si O O O O O Si O Si O Si Si Si O O O O O Hf O Hf O O Hf Hf Hf Hf Hf O O O Hf O O O O Hf O Hf O O O O O O O O O O O O O Hf O Hf Hf O Hf Hf O O O O Hf Hf O O O Hf O O Hf O Hf Hf Hf O O O Hf O O O O Hf O O O Lu O O W O Lu O Lu O O O O Lu W O Lu O Lu O O O O", "tags": "11101010011010101100010010001110100001111110111101101010100001010011101011112111111121212122222122121222122212212221111121112221112222112212212111111111111111111111111", "positions_angstrom": [[6.576, 5.845, 11.351], [6.406, 9.658, 10.567], [9.922, 8.336, 17.236], [6.634, 8.382, 7.673], [0.263, 0.575, 12.413], [3.826, 2.789, 8.988], [7.264, 0.503, 10.811], [9.465, 2.589, 8.441], [0.504, 2.255, 7.977], [6.7, 8.491, 11.674], [2.101, 7.235, 10.115], [0.215, 10.23, 7.934], [3.317, 3.346, 15.78], [9.564, 5.928, 6.253], [4.81, 10.055, 10.517], [0.152, 10.073, 6.299], [0.214, 3.45, 12.25], [6.862, 3.138, 10.977], [8.408, 1.641, 6.004], [4.251, 2.934, 7.448], [5.741, 6.997, 7.675], [5.853, 9.506, 14.992], [5.97, 5.375, 7.596], [7.142, 5.053, 6.532], [5.813, 2.95, 15.11], [5.689, 0.572, 6.266], [8.088, 7.968, 7.13], [10.138, 7.206, 8.564], [0.908, 10.122, 11.294], [1.863, 5.613, 12.593], [6.116, 4.506, 10.591], [8.391, 1.663, 7.639], [3.42, 3.22, 10.477], [6.766, 9.087, 9.115], [2.854, 0.858, 6.312], [1.548, 0.157, 5.64], [4.211, 0.313, 5.596], [1.184, 0.691, 10.116], [0.493, 7.221, 9.993], [5.077, 1.985, 17.279], [4.546, 4.285, 10.968], [8.872, 9.453, 16.829], [1.991, 3.943, 10.516], [4.683, 4.481, 7.149], [6.314, 7.065, 12.369], [3.82, 0.27, 11.577], [4.632, 0.192, 12.957], [9.155, 2.252, 9.988], [3.076, 2.492, 6.387], [7.95, 1.953, 11.058], [0.021, 5.818, 10.759], [6.43, 4.784, 9.032], [7.168, 6.654, 13.697], [9.149, 4.119, 8.044], [4.557, 2.266, 15.778], [2.651, 0.53, 7.922], [2.488, 9.751, 11.758], [9.586, 7.378, 7.03], [9.504, 0.503, 5.605], [8.792, 3.213, 5.605], [6.974, 1.133, 5.415], [3.443, 1.812, 11.318], [6.045, 9.573, 6.76], [4.481, 10.095, 14.429], [5.433, 1.809, 7.303], [8.686, 4.574, 6.55], [0.189, 8.706, 10.877], [10.172, 2.055, 12.939], [0.988, 4.723, 11.581], [1.196, 0.878, 8.556], [8.6, 1.967, 12.52], [10.424, 8.464, 6.133], [8.31, 5.167, 20.712], [3.254, 0.007, 18.749], [1.353, 2.671, 20.926], [8.379, 6.561, 19.228], [10.128, 1.274, 22.77], [3.11, 4.004, 20.467], [4.953, 7.93, 20.869], [8.365, 7.87, 20.875], [4.875, 1.436, 19.244], [10.155, 4.008, 20.454], [10.09, 9.418, 20.526], [6.599, 9.266, 20.459], [6.628, 5.053, 24.158], [1.482, 5.225, 20.693], [4.879, 9.005, 24.523], [4.862, 2.737, 20.934], [4.879, 7.637, 23.052], [4.741, 5.214, 20.095], [3.123, 3.803, 22.572], [6.628, 6.521, 22.764], [10.131, 3.802, 22.575], [10.127, 5.052, 24.161], [3.126, 1.273, 22.767], [8.406, 1.424, 19.17], [4.875, 3.756, 24.523], [1.38, 9.002, 24.524], [6.843, 7.289, 16.107], [10.127, 6.521, 22.768], [4.897, 10.464, 20.687], [1.38, 3.755, 24.535], [1.377, 0.944, 24.585], [8.378, 0.948, 24.584], [6.614, 2.728, 19.095], [8.374, 6.2, 24.582], [6.635, 3.8, 22.575], [4.879, 0.946, 24.577], [6.846, 5.342, 18.601], [4.878, 2.387, 23.051], [6.635, 9.05, 22.569], [1.42, 1.334, 19.168], [1.377, 7.636, 23.049], [1.376, 6.198, 24.582], [8.378, 7.639, 23.05], [1.291, 6.678, 19.315], [9.739, 6.95, 14.525], [4.595, 8.339, 17.155], [0.969, 4.373, 16.411], [2.555, 5.305, 18.315], [10.128, 10.299, 24.155], [3.228, 9.209, 20.452], [10.092, 0.28, 19.022], [3.093, 7.674, 19.098], [3.129, 6.522, 22.768], [6.63, 10.302, 24.154], [10.13, 9.051, 22.568], [8.294, 10.422, 20.703], [6.537, 4.176, 20.443], [6.713, 7.942, 18.822], [1.377, 2.389, 23.059], [8.38, 2.391, 23.056], [3.127, 10.298, 24.154], [8.383, 3.756, 24.533], [10.047, 8.078, 18.929], [1.27, 7.907, 20.918], [3.127, 5.051, 24.159], [6.631, 1.273, 22.764], [10.125, 5.503, 19.016], [4.879, 6.198, 24.585], [8.381, 9.005, 24.525], [4.951, 6.753, 18.546], [3.127, 9.05, 22.567], [1.386, 1.05, 17.138], [10.388, 2.093, 14.497], [4.788, 7.269, 15.279], [10.323, 2.762, 18.858], [6.62, 0.144, 18.762], [2.658, 4.903, 16.487], [8.271, 4.666, 15.652], [10.375, 2.447, 16.485], [8.511, 2.641, 20.848], [2.608, 9.738, 16.761], [2.731, 6.239, 15.352], [8.362, 2.088, 17.2], [1.473, 10.376, 20.624], [3.878, 0.83, 15.348], [6.746, 9.314, 16.949], [8.281, 6.403, 15.251], [0.993, 8.378, 16.914], [2.782, 7.355, 12.1], [4.765, 7.151, 12.881], [6.832, 3.519, 16.928], [9.114, 6.886, 17.042], [4.685, 5.577, 16.893], [3.341, 8.953, 14.672], [3.122, 2.61, 19.04]]}, "structure_after_r2SCAN": {"cell_angstrom": [10.5, 10.5, 30.0], "elements": "O Si Si Si O O O Si O O O O O O O Si O O Si Si O O Si O O Si O O Si O Si O Si O Si O O O Si O O O O O Si Si O O O Si O O O O Si O O Si O O O O O Si O Si O Si Si Si O O O O O Hf O Hf O O Hf Hf Hf Hf Hf O O O Hf O O O O Hf O Hf O O O O O O O O O O O O O Hf O Hf Hf O Hf Hf O O O O Hf Hf O O O Hf O O Hf O Hf Hf Hf O O O Hf O O O O Hf O O O Lu O O W O Lu O Lu O O O O Lu W O Lu O Lu O O O O", "tags": "11101010011010101100010010001110100001111110111101101010100001010011101011112111111121212122222122121222122212212221111121112221112222112212212111111111111111111111111", "positions_angstrom": [[6.497, 5.969, 11.393], [6.343, 9.769, 10.497], [10.087, 9.006, 17.172], [6.634, 8.382, 7.673], [0.267, 0.577, 12.45], [3.826, 2.789, 8.988], [7.161, 0.638, 10.728], [9.465, 2.589, 8.441], [0.504, 2.255, 7.977], [6.654, 8.652, 11.646], [2.076, 7.233, 10.188], [0.215, 10.23, 7.934], [3.527, 3.987, 15.872], [9.564, 5.928, 6.253], [4.74, 10.131, 10.382], [0.152, 10.073, 6.299], [0.187, 3.418, 12.166], [6.924, 3.29, 11.069], [8.408, 1.641, 6.004], [4.251, 2.934, 7.448], [5.741, 6.997, 7.675], [6.047, 10.293, 14.957], [5.97, 5.375, 7.596], [7.142, 5.053, 6.532], [5.988, 3.66, 15.091], [5.689, 0.572, 6.266], [8.088, 7.968, 7.13], [10.138, 7.206, 8.564], [0.901, 10.142, 11.31], [1.822, 5.532, 12.612], [6.111, 4.595, 10.613], [8.391, 1.663, 7.639], [3.398, 3.272, 10.45], [6.766, 9.087, 9.115], [2.854, 0.858, 6.312], [1.548, 0.157, 5.64], [4.211, 0.313, 5.596], [1.154, 0.695, 10.117], [0.473, 7.231, 10.008], [5.262, 2.386, 17.148], [4.542, 4.314, 10.955], [9.071, 10.147, 16.768], [1.974, 4.005, 10.449], [4.683, 4.481, 7.149], [6.23, 7.249, 12.342], [3.793, 0.334, 11.489], [4.751, 0.363, 12.772], [9.137, 2.281, 9.988], [3.076, 2.492, 6.387], [7.927, 2.027, 11.058], [-0.016, 5.833, 10.772], [6.43, 4.784, 9.032], [6.987, 7.042, 13.787], [9.149, 4.119, 8.044], [4.742, 2.9, 15.698], [2.651, 0.53, 7.922], [2.49, 9.806, 11.772], [9.586, 7.378, 7.03], [9.504, 0.503, 5.605], [8.792, 3.213, 5.605], [6.974, 1.133, 5.415], [3.348, 1.868, 11.287], [6.045, 9.573, 6.76], [4.644, 10.733, 14.351], [5.433, 1.809, 7.303], [8.686, 4.574, 6.55], [0.183, 8.718, 10.907], [10.158, 2.061, 12.921], [0.956, 4.709, 11.539], [1.196, 0.878, 8.556], [8.588, 1.931, 12.516], [10.424, 8.464, 6.133], [8.435, 5.844, 20.638], [3.432, 0.664, 18.728], [1.533, 3.35, 20.879], [8.521, 7.246, 19.183], [10.311, 1.966, 22.718], [3.29, 4.64, 20.45], [5.139, 8.614, 20.834], [8.547, 8.547, 20.837], [5.046, 2.081, 19.177], [10.341, 4.692, 20.366], [10.275, 10.099, 20.479], [6.789, 9.943, 20.417], [6.811, 5.745, 24.106], [1.709, 5.897, 20.489], [5.062, 9.697, 24.471], [5.056, 3.412, 20.888], [5.062, 8.329, 23.001], [4.849, 5.879, 19.965], [3.306, 4.495, 22.521], [6.81, 7.213, 22.712], [10.314, 4.494, 22.524], [10.31, 5.744, 24.109], [3.309, 1.966, 22.715], [8.572, 2.09, 19.142], [5.058, 4.448, 24.471], [1.563, 9.694, 24.472], [7.022, 8.033, 16.073], [10.31, 7.214, 22.716], [5.076, 11.14, 20.637], [1.563, 4.447, 24.483], [1.56, 1.637, 24.533], [8.56, 1.64, 24.532], [6.751, 3.426, 19.009], [8.557, 6.892, 24.53], [6.818, 4.493, 22.523], [5.062, 1.638, 24.525], [6.972, 6.042, 18.515], [5.061, 3.079, 23.0], [6.818, 9.742, 22.518], [1.606, 2.011, 19.108], [1.56, 8.329, 22.998], [1.56, 6.89, 24.53], [8.561, 8.331, 22.998], [1.432, 7.4, 19.17], [9.657, 7.648, 14.254], [4.823, 9.072, 17.128], [1.065, 4.92, 15.93], [2.436, 6.099, 17.898], [10.311, 10.991, 24.104], [3.409, 9.857, 20.399], [10.266, 0.98, 18.996], [3.284, 8.313, 19.038], [3.312, 7.214, 22.716], [6.813, 10.994, 24.102], [10.313, 9.743, 22.517], [8.48, 11.104, 20.686], [6.66, 4.87, 20.361], [6.913, 8.645, 18.769], [1.56, 3.082, 23.007], [8.563, 3.083, 23.005], [3.31, 10.99, 24.102], [8.566, 4.448, 24.482], [10.16, 8.768, 18.863], [1.439, 8.582, 20.84], [3.31, 5.743, 24.107], [6.814, 1.965, 22.713], [10.256, 6.206, 18.976], [5.062, 6.891, 24.533], [8.564, 9.697, 24.474], [5.148, 7.462, 18.41], [3.31, 9.742, 22.516], [1.588, 1.671, 17.091], [10.392, 2.206, 14.477], [4.977, 7.893, 15.168], [10.548, 3.468, 18.77], [6.828, 0.835, 18.757], [2.685, 5.579, 16.183], [8.423, 5.32, 15.638], [10.528, 2.97, 16.351], [8.702, 3.329, 20.778], [2.82, 10.348, 16.752], [2.885, 6.856, 14.957], [8.53, 2.722, 17.167], [1.658, 11.056, 20.57], [4.026, 1.601, 15.015], [6.92, 10.079, 16.881], [8.357, 7.053, 15.201], [1.187, 8.99, 16.944], [2.646, 7.36, 12.224], [4.683, 7.405, 12.832], [7.021, 4.165, 16.878], [9.331, 7.554, 16.899], [4.755, 6.353, 16.761], [3.548, 9.607, 14.785], [3.32, 3.291, 18.975]]}, "run_times": ["melt and quench of 2 cells with the learned potential PET-MAD, 64 runs (167 atoms): 3,317 to 6,830 s each on 4 vCPUs (AMD EPYC).", "r²SCAN relaxation, 128 runs (167 atoms): 148 to 882 s each on 16 vCPUs (AMD EPYC, Intel Xeon).", "HSE06 single point, 4 runs (167 atoms): 535 to 853 s each on 16 vCPUs (AMD EPYC, Intel Xeon)."]}